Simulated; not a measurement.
{"film": "amorphous In–Zn oxide (In:Zn = 1:3)", "defect": "one added H", "method": "Plane-wave PAW DFT in VASP 6.6.1, with the potentials In_d, Ga_d_GW, Zn, O and H, at 450 eV, in a periodic amorphous cell of about 72 metal atoms, made self-consistent at the one k-point (¼, ¼, ¼). Each run begins with a rough one in PBEsol, which in a charged cell gives a BRMIX warning, as it starts from neutral atoms. Every run is a single point at a structure that r²SCAN relaxed in our DFT code, in a cell that a learned potential had quenched. A defect's structure is a minimum from a search about one site. It needn't be the lowest there, nor its charge the stable one. The cell has one defect for about 100 O, and a uniform background cancels any charge. Its O are matched to the perfect film's by the least movement, which also names any vacant site, and a distance from the defect is from the nearest of that site and its H. r²SCAN and LAK are meta-GGAs, and HSE06 is a screened hybrid. A shift is a core electron's binding energy, as XPS sees it, less its element's mean in the perfect cell. An initial-state shift has no hole, and is that of the depth of r²SCAN's 1s level, for the metals too. A shift with the hole comes from the cost in total energy of taking an electron from one atom's O 1s, In 3d, Ga 2p or Zn 2p shell and out of the cell, while the valence electrons relax, without spin, and the atoms and the other core electrons are held. That cost less the 1s level's depth is set against its mean over eight O, or two atoms of that metal, drawn at random from the perfect cell, and the difference is added to the initial-state shift. A defect's cell is aligned with the perfect one on the levels of the half of the atoms that lie furthest from the defect. The atoms described are any hydroxyl's O, the nearest metal to any H on metal and, where electrons are trapped, the nearby metal or pair of metals whose spheres gain most s electrons in r²SCAN. Beside an H, those must also match the metals that hold the electrons in our DFT code. If that leaves no O or no metal, the most changed one is added, which is that within 4 Å whose 1s level the defect moves most, up or down. In, Ga and Zn count as bonded to O within 2.65, 2.35 and 2.5 Å, and to H within 2.45, 2.2 and 2.25, and H to O within 1.3.", "film's_making": "The film is modelled by 7 cubic, periodic and stoichiometric cells of 153 atoms, with no surface and no hydrogen of their own. A learned potential cooled each from a melt, at 30 K/ps from 1,900 to 700 K, at no pressure. Most compositions were cooled more slowly, but those like this one then tend to crystallise. 3 more of this film's cells were dropped for beginning to crystallise. r²SCAN relaxed the cells to zero pressure, though a cube keeps a shear stress of about 1 GPa, and aged them: it put a vacancy (neutral, and +2) or a proton at each O, or a hydride beside each metal atom, relaxed, undid that and relaxed again, and kept any form that was over 0.04 eV lower with no O–O or metal–metal bond. A wider search can still find lower ones. A sputtered or ALD film isn't made so, and its structure may differ.", "known_errors": "An initial-state shift can have the wrong sign beside a defect: in our first 450 or so defects, r²SCAN's hole added 0.4 to 1.0 eV at a hydroxyl, and took 0.3 to 1.0 eV from a metal with trapped electrons, 0.2 ± 0.1 from a hydride's metal and 0.1 ± 0.2 from an O beside a vacancy. Beside a charged defect that was alone, with no free carriers, the shifts would be roughly 0.2 eV higher for each positive charge and lower for each negative one, which can be 100% of them, and that isn't added. The few drawn atoms leave the zero of the shifts with a hole unsure by about 0.04 eV, or 8% of a shift of 0.5 eV. In five defects' cells, a cutoff of 600 eV or four k-points moved r²SCAN's shifts by at most 0.01 eV, or 2% of their mean size. Between gases, such shifts were within about 5% of those of PySCF with all electrons, though each metal had only two or three gases. No larger cell was tried, and no second code has repeated a film.", "lab_check": "Against hydroxyls' measured O 1s shifts in eight crystalline hydroxides and oxyhydroxides, r²SCAN's were 14% (0.16 eV) off on average, mostly too small, which passes our bar of 25%. LAK's and HSE06's were 12% off. In amorphous InGaZnO₄, ZnGa₂O₄ and ZnAl₂O₄, seven separations of O 1s from a metal's line, less the same in that metal's own oxide, were 92% (0.23 eV) off in r²SCAN, which misses that bar, though the sources themselves scatter by 0.1 to 0.3 eV. The shifts of metal–metal bonds in GaSe and InSe had the right sign and were 33% too small, but are too few for a test. No shift at a vacancy or a hydride was checked.", "series": "XPS shifts: added H atoms in amorphous In–Zn oxide (In:Zn = 1:3)", "cell": {"name": "cell 5, site 93", "atoms_with_no_defect": "In18 Zn54 O81", "side_Å": 12.4, "film's_density_g/cm³": 6.03}, "charge": "−1", "hydrogen_is": "a hydroxyl", "atoms_within_4_Å_of_the_defect_or_described_below,_by_their_numbers_in_this_cell,_xyz_in_Å": "H 153: 0.00 0.00 0.00; O 95: 0.04 -0.54 0.81; O 122: -0.47 1.01 -1.76; In 7: -0.20 2.45 0.06; Zn 40: 1.48 0.72 -1.86; Zn 53: 1.28 -2.11 0.79; Zn 51: -1.75 -1.57 1.18; Zn 56: -0.07 0.30 2.71; Zn 52: -0.77 -0.90 -2.58; O 119: 2.93 0.87 -0.63; O 79: -2.05 2.29 1.22; O 120: 1.12 -0.85 -3.09; O 135: -0.44 -3.14 1.27; O 144: -1.85 -0.50 2.87; O 104: -1.46 -2.54 -1.85; O 77: 1.49 -3.03 -0.92; O 93: -3.45 0.41 -1.18; Zn 41: -3.60 1.47 0.48; Zn 69: -0.77 2.58 -2.91", "about_this_form": ["A wider search in r²SCAN has since found a lower form at this site and charge.", "In r²SCAN this form's highest filled level lies over the conduction edge or within 0.3 eV of it, so in a larger cell the band may take its electrons.", "Its H is bonded as at charge +1, and metals nearby trap the two further electrons. Except in Ga-rich films with no In, such forms nearly always lie over their site's form at +1 in HSE06, even with the Fermi level at the conduction edge.", "The film doesn't go back once this defect is undone, so its changes include a lasting rearrangement."], "atoms": [{"line": "O 1s of atom 95", "is": "a hydroxyl's O", "neighbours_(and_how_many_O_each_metal_has)": "Zn at 2.00 Å (4 O), Zn at 2.08 Å (4 O), Zn at 2.10 Å (4 O); H at 0.972 Å", "from_the_defect_Å": 0.97, "in_the_perfect_film": "Zn at 2.01 Å (4 O), Zn at 2.05 Å (4 O), Zn at 2.06 Å (4 O), In at 2.18 Å (5 O)", "moved_from_there_Å": 0.33, "initial-state_shift_in_r²SCAN_eV": 1.12, "of_which_the_change_from_the_perfect_film_eV": 0.88, "shift_with_the_hole_eV": {"r²SCAN": 1.63, "LAK": 1.73, "HSE06": 1.59}}, {"line": "In 3d of atom 7", "is": "a metal with a share of the trapped electrons", "neighbours": "O at 2.19, 2.24, 2.24 and 2.34 Å; nearest metal Zn at 2.78 Å", "from_the_defect_Å": 2.46, "in_the_perfect_film": "O at 2.06, 2.08, 2.10, 2.18 and 2.30 Å; nearest metal Zn at 3.04 Å", "moved_from_there_Å": 1.85, "s_electrons_gained_in_r²SCAN": 0.2, "initial-state_shift_in_r²SCAN_eV": 0.26, "of_which_the_change_from_the_perfect_film_eV": 0.26, "shift_with_the_hole_eV": {"r²SCAN": -0.87, "LAK": -0.91, "HSE06": -1.12}}], "other_atoms_within_4_Å": {"columns": "the atom (and its neighbours), its distance from the defect in Å, its initial-state shift in r²SCAN, and the change in that from the perfect film, in eV", "rows": ["O 122 (InZn3) 2.09 0.00 -0.04", "Zn 40 (4 O) 2.49 -0.19 0.12", "Zn 53 (4 O) 2.59 0.38 -0.07", "Zn 51 (4 O) 2.63 0.41 0.09", "Zn 56 (4 O) 2.72 -0.04 0.09", "Zn 52 (4 O) 2.84 -0.32 0.00", "O 119 (Zn3) 3.12 -0.30 -0.17", "O 79 (In2Zn2) 3.31 -0.06 -0.06", "O 120 (Zn4) 3.40 -0.23 0.13", "O 135 (InZn3) 3.42 0.03 -0.07", "O 144 (Zn4) 3.46 -0.10 -0.11", "O 104 (In2Zn) 3.46 -0.43 -0.16", "O 77 (In2Zn2) 3.50 0.14 -0.02", "O 93 (InZn2, was In2Zn) 3.67 -0.59 -0.42", "Zn 41 (4 O) 3.91 -0.24 -0.28", "Zn 69 (4 O) 3.96 0.23 0.36"]}, "initial-state_shifts_in_r²SCAN_of_the_cell's_80_O_other_than_a_hydroxyl's": {"mean_change_from_the_perfect_film_of_the_9_within_4_Å_eV": -0.1, "greatest_eV": {"here": 0.84, "at_the_same_sites_in_the_perfect_film": 0.92}, "number_over_+0.8_eV": {"here": 1, "at_the_same_sites_in_the_perfect_film": 1}}, "rough_addition_to_the_shifts_beside_the_defect_if_it_were_alone,_with_no_background_or_free_carriers,_as_a_point_charge_in_the_film's_calculated_static_permittivity_eV": -0.2, "mean_seconds_for_one_hole_on_16_vCPUs,_with_the_last_two_starting_from_r²SCAN's_orbitals": {"the start in PBEsol": 193, "r²SCAN": 240, "LAK": 368, "HSE06": 1726}, "run_times": ["r²SCAN ground state, with core levels and field gradients, in VASP, 2 runs (153 to 154 atoms): 571 to 582 s each on 16 vCPUs (AMD EPYC).", "single points with a core hole in r²SCAN, then LAK, then HSE06, in VASP, 2 runs (154 atoms): 2,293 to 2,766 s each on 16 vCPUs (Intel Xeon).", "LAK ground state, with core levels and field gradients, in VASP (154 atoms): 498 s on 16 vCPUs (AMD EPYC).", "HSE06 ground state, with core levels and field gradients, in VASP (154 atoms): 2,726 s on 16 vCPUs (AMD EPYC)."]}